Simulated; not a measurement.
{"film": "amorphous In–Ga–Zn oxide (In:Ga:Zn = 3:1:1)", "defect": "an oxygen vacancy", "method": "Plane-wave PAW DFT in VASP 6.6.1, with the potentials In_d, Ga_d_GW, Zn, O and H, at 450 eV, in a periodic amorphous cell of about 72 metal atoms, made self-consistent at the one k-point (¼, ¼, ¼). Each run begins with a rough one in PBEsol, which in a charged cell gives a BRMIX warning, as it starts from neutral atoms. Every run is a single point at a structure that r²SCAN relaxed in our DFT code, in a cell that a learned potential had quenched. A defect's structure is a minimum from a search about one site. It needn't be the lowest there, nor its charge the stable one. The cell has one defect for about 100 O, and a uniform background cancels any charge. Its O are matched to the perfect film's by the least movement, which also names any vacant site, and a distance from the defect is from the nearest of that site and its H. The O K edge is the absorption of X-rays by one O's 1s electron, in the dipole approximation, as the mean of three polarisations. The cell is made self-consistent, without spin, with a whole 1s electron or half of one taken from that O and from the cell, in the meta-GGA r²SCAN or LAK. With that density held, the empty levels are found at four special k-points. A line's energy is its level, plus the cost in total energy of the whole hole in the same functional, plus one constant for each method, which puts crystalline ZnO's highest peak at 537.6 eV, the median of seven published spectra, which span 1.1 eV. Lines are Gaussians, 1 eV wide at half height, and there are no vibrations or excitations of a second electron. Everything is for 528 to 548 eV. The edge is where the cross-section first reaches 0.25 Mb, the mean energy is weighted by it, and a peak is a maximum that stands out by 3% of the highest. An initial-state shift is the depth of r²SCAN's 1s level with no hole, less the mean in the perfect cell. For that, the levels of the half of the atoms that lie furthest from the defect are aligned with the perfect cell's. The O is the hydroxyl's, or at a vacancy the one within 4 Å whose level the vacancy changes most, up or down. It's compared with the O at the same site of the perfect film. A film's spectrum would be the mean over all its O. In, Ga and Zn count as bonded to O within 2.65, 2.35 and 2.5 Å, and to H within 2.45, 2.2 and 2.25, and H to O within 1.3.", "film's_making": "The film is modelled by 8 cubic, periodic and stoichiometric cells of 168 atoms, with no surface and no hydrogen of their own. A learned potential cooled each from a melt, at 10 K/ps from 1,900 to 700 K, at no pressure. r²SCAN relaxed the cells to zero pressure, though a cube keeps a shear stress of about 1 GPa, and aged them: it put a vacancy (neutral, and +2) or a proton at each O, or a hydride beside each metal atom, relaxed, undid that and relaxed again, and kept any form that was over 0.04 eV lower with no O–O or metal–metal bond. A wider search can still find lower ones. A sputtered or ALD film isn't made so, and its structure may differ.", "known_errors": "At three sites in r²SCAN with a whole hole, a 3×3×3 mesh in place of the four k-points changed the cross-section by 1% on average, and moved the edge and peaks by at most 0.1 eV, though a faint peak can come or go. No larger cell was tried, and no second code has repeated a spectrum.", "lab_check": "Six measured peaks of crystalline β-Ga₂O₃, In₂O₃ and Mg(OH)₂ were compared with our nearest ones. On the scale that we had fixed beforehand, from the highest peaks of ZnO and MgO, r²SCAN's with a whole hole were 1.0 eV off on average, or 30% of the peaks' spacing, which misses our bar of 15%. That matched different peaks of MgO, so after seeing the spectra we set the scale here on ZnO alone. On it the miss is 0.5 eV (15%) with a whole hole in either functional, which is no fresh test. Half a hole does as well on the oxides, but gives no separate first peak in the hydroxide. The heights weren't checked, and we found no measured spectrum of a film like these or of a defect.", "series": "O K edges: oxygen vacancies in amorphous In–Ga–Zn oxide (In:Ga:Zn = 3:1:1)", "cell": {"name": "cell 5, site 99", "atoms_with_no_defect": "In42 Ga14 Zn14 O98", "side_Å": 13.07, "film's_density_g/cm³": 6.27}, "charge": "0", "metals_about_the_vacant_site_in_the_perfect_film": "In3Zn", "atoms_within_4_Å_of_the_defect_or_described_below,_by_their_numbers_in_this_cell,_xyz_in_Å": "the vacant site: 0.00 0.00 0.00; In 16: 1.73 0.58 -0.02; In 34: -0.51 1.80 1.00; Zn 61: -0.13 -1.87 1.53; In 40: -0.10 -1.66 -1.76; O 139: 0.54 -2.60 -0.03; O 166: 1.88 -0.49 -1.84; O 111: -2.13 -1.35 -1.15; O 89: -2.46 1.17 0.57; Ga 44: -2.63 0.46 -1.10; O 112: -1.49 1.25 -2.30; O 136: -1.68 -1.09 2.26; O 122: 2.88 -0.30 1.49; O 120: 0.59 1.75 2.77; O 163: 0.80 2.41 -2.50; O 81: 0.69 -1.78 3.28; O 143: 3.16 2.11 -0.17; O 147: -0.08 -0.91 -3.73; In 9: 1.90 0.06 3.43", "O": "atom 139", "is": "the most changed O within 4 Å", "neighbours_(and_how_many_O_each_metal_has)": "Zn at 1.84 Å (3 O), Zn at 1.89 Å (4 O), In at 2.07 Å (5 O)", "from_the_defect_Å": 2.65, "in_the_perfect_film": "Zn at 1.84 Å (4 O), Zn at 1.89 Å (4 O), In at 2.09 Å (6 O)", "moved_from_there_Å": 0.1, "initial-state_shift_in_r²SCAN_eV": 0.52, "of_which_the_change_from_the_perfect_film_eV": 0.85, "absorption_in_the_perfect_film": {"cross-section_in_Mb_at_every_0.5_eV_from_528_eV": {"r²SCAN, whole hole": "0.00 0.00 0.00 0.00 0.00 0.02 0.07 0.17 0.29 0.45 0.63 0.91 1.13 1.13 1.00 0.84 0.76 0.70 0.67 0.63 0.56 0.49 0.43 0.44 0.48 0.44 0.36 0.36 0.38 0.40 0.40 0.37 0.34 0.36 0.40 0.42 0.44 0.45 0.46 0.49 0.49", "r²SCAN, half a hole": "0.00 0.00 0.00 0.01 0.02 0.07 0.13 0.20 0.29 0.36 0.51 0.84 1.07 1.03 1.07 1.09 0.98 0.92 0.89 0.83 0.73 0.61 0.57 0.63 0.63 0.50 0.45 0.45 0.46 0.47 0.44 0.40 0.40 0.44 0.45 0.46 0.47 0.47 0.51 0.54 0.54", "LAK, whole hole": "0.00 0.00 0.00 0.00 0.01 0.03 0.09 0.19 0.33 0.50 0.72 0.99 1.16 1.11 0.91 0.77 0.72 0.67 0.64 0.57 0.51 0.45 0.40 0.42 0.46 0.42 0.35 0.35 0.37 0.38 0.38 0.36 0.33 0.35 0.39 0.41 0.43 0.44 0.45 0.48 0.47"}, "peaks_in_eV_(and_Mb)": {"r²SCAN, whole hole": "534.2 (1.16), 540.0 (0.48), 542.7 (0.40)", "r²SCAN, half a hole": "534.0 (1.07), 535.3 (1.10), 539.7 (0.64)", "LAK, whole hole": "534.1 (1.17), 540.0 (0.46), 542.7 (0.39)"}, "edge_eV": {"r²SCAN, whole hole": 531.85, "r²SCAN, half a hole": 531.79, "LAK, whole hole": 531.74}, "mean_energy_eV": {"r²SCAN, whole hole": 538.66, "r²SCAN, half a hole": 538.79, "LAK, whole hole": 538.54}}, "absorption_with_the_defect": {"cross-section_in_Mb_at_every_0.5_eV_from_528_eV": {"r²SCAN, whole hole": "0.00 0.00 0.00 0.00 0.00 0.01 0.05 0.19 0.38 0.58 0.82 0.92 0.88 0.91 1.00 0.96 0.83 0.71 0.70 0.67 0.60 0.52 0.43 0.39 0.39 0.40 0.37 0.29 0.25 0.30 0.35 0.34 0.33 0.32 0.36 0.44 0.53 0.60 0.59 0.54 0.51", "r²SCAN, half a hole": "0.00 0.00 0.00 0.00 0.00 0.03 0.12 0.30 0.44 0.54 0.63 0.77 0.90 0.95 1.03 1.13 1.07 0.96 0.94 0.89 0.80 0.66 0.56 0.52 0.56 0.54 0.41 0.31 0.34 0.38 0.37 0.36 0.35 0.36 0.41 0.50 0.59 0.62 0.58 0.58 0.58", "LAK, whole hole": "0.00 0.00 0.00 0.00 0.00 0.01 0.07 0.21 0.41 0.67 0.91 0.92 0.86 0.91 0.97 0.90 0.77 0.68 0.67 0.62 0.55 0.47 0.40 0.37 0.37 0.38 0.35 0.28 0.25 0.30 0.34 0.33 0.31 0.32 0.35 0.44 0.53 0.59 0.57 0.52 0.50"}, "peaks_in_eV_(and_Mb)": {"r²SCAN, whole hole": "533.5 (0.92), 535.1 (1.00), 543.1 (0.35), 546.6 (0.61)", "r²SCAN, half a hole": "535.6 (1.13), 540.2 (0.57), 542.6 (0.38), 546.4 (0.62)", "LAK, whole hole": "533.2 (0.94), 534.9 (0.97), 546.6 (0.59)"}, "edge_eV": {"r²SCAN, whole hole": 531.66, "r²SCAN, half a hole": 531.37, "LAK, whole hole": 531.61}, "mean_energy_eV": {"r²SCAN, whole hole": 538.68, "r²SCAN, half a hole": 538.73, "LAK, whole hole": 538.58}}, "change_from_the_perfect_film_eV": {"edge": {"r²SCAN, whole hole": -0.19, "r²SCAN, half a hole": -0.42, "LAK, whole hole": -0.13}, "mean energy": {"r²SCAN, whole hole": 0.02, "r²SCAN, half a hole": -0.06, "LAK, whole hole": 0.03}}, "run_times": ["r²SCAN ground state, with core levels and field gradients, in VASP, 2 runs (167 to 168 atoms): 594 to 1,169 s each on 16 vCPUs (AMD EPYC).", "r²SCAN single point with a core hole, and its absorption at that density, in VASP, 2 runs (167 to 168 atoms): 1,520 to 3,437 s each on 16 vCPUs (AMD EPYC).", "r²SCAN single point with half a core hole, and its absorption at that density, in VASP, 2 runs (167 to 168 atoms): 2,160 to 3,490 s each on 16 vCPUs (AMD EPYC, Intel Xeon).", "LAK single point with a core hole, and its absorption at that density, in VASP, 2 runs (167 to 168 atoms): 1,493 to 2,308 s each on 16 vCPUs (AMD EPYC).", "LAK ground state, with core levels and field gradients, in VASP, 2 runs (167 to 168 atoms): 763 to 1,102 s each on 16 vCPUs (AMD EPYC, Intel Xeon)."]}